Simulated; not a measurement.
{"formula": "Na3POS3", "space_group": "Cmc2_1", "property": "lattice thermal conductivity", "of": {"temperature_K": 600}, "method": {"name": "the phonons' Boltzmann equation with three-phonon, four-phonon and isotope scattering, and wave-like tunnelling between branches, on forces from r²SCAN", "program": "The DFT code, phono3py 4.13 and FourPhonon 1.3, with our own scripts for the force constants", "known_error": "In our tests near 300 K, some in PBEsol, crystals that were too anharmonic for this method or had imaginary modes came out at 0.3 to 4 times the measured value."}, "notes": ["An element's sites are numbered in the order in which the structure lists them.", "Wavevectors q are in the reciprocal axes of the conventional cell. After ≡ comes the shortest equivalent one.", "The remaining notes are on the crystal's structure and ground state.", "The gap in r²SCAN is typically 20 to 30% too narrow, by our tests."], "caution": "Some of these results are doubtful; see the notes after them.", "values": {"conductivity_W_per_m_K": null}, "structure": {"cell": {"a": 9.51, "b": 11.568, "c": 5.89}, "sites": [["Na", "4a", 0, 0.1293, 0], ["Na", "8b", 0.202, 0.3825, 0.0459], ["P", "4a", 0, 0.2942, 0.4355], ["O", "4a", 0, 0.3033, 0.1765], ["S", "4a", 0, 0.1199, 0.5208], ["S", "8b", 0.1792, 0.3674, 0.5626]], "relaxed_in": "r²SCAN", "starting_structure": "a measured one from the Crystallography Open Database"}, "ground_state": {"method": "r²SCAN", "program": "dft", "energy_above_hull_meV_per_atom": 0, "magnetic_order": "none"}, "notes_on_the_results": {"notes": ["The conductivity isn't settled, since at 600 K the calculated widths of its phonons are on average 18.4% of their frequencies, counting none as over 100%, and we trust this perturbation theory only up to 8%. Without four-phonon scattering, whose calculated rates are unsure once they are so high, the mean width would be 8.6%. The fitted force constants give no imaginary phonon.", "The solution itself came to 0.72 W/(m K), as a mean over directions. That and the figures below may be far off, and count as no values. In our tests, crystals that were too anharmonic mostly came out at 0.4 to 0.9 times their measured conductivities, but CuI at 4 times. The force constants were fitted to the forces in 86 randomly displaced supercells, with Born charges found by perturbation theory with r²SCAN.", "By direction, the solution came to 0.70 W/(m K) along a, 0.62 along b and 0.85 along c.", "The heat capacity is 1.95 MJ/(m³ K). In displacements as large as classical thermal motion's, the cubic forces are 27% of the harmonic ones. The strongest bonds set that figure, which says little of a loosely held atom. Over all the modes, most of which carry little heat, the phonons' widths are on average 18.4% of their frequencies, and would be 8.6% without four-phonon scattering. Four-phonon collisions make 34% of the scattering of those that carry the heat.", "Half of the heat is carried by phonons below 37 cm⁻¹, and nine tenths below 542, in a spectrum that reaches 1058 and whose widest gap runs from 628 to 1034. Half is carried by free paths of over 5.3 nm, in modes that hold 0.43% of the heat capacity. Half is carried by phonons that are faster than 2.3 km/s, and half by those that live longer than 2.0 ps. These medians follow whichever modes still carry the heat, so more scattering can raise them.", "By frequency, in steps of 100 cm⁻¹ from zero, the shares of the heat are 79, 7, 3, 0, 0 and 9%, with 3% above 600. By branch, counted from the lowest at each wavevector, the first 6 carry 36, 25, 12, 1, 1 and 1%, and the other 42 together 24%.", "These are the 8 modes with the largest shares of the heat on this mesh of 450 wavevectors, each with its number of equivalent wavevectors, its frequency, speed and lifetime, and their joint share: branch 1 at q = (1/5, 1/5, 0), ×4, 24 cm⁻¹, 2.5 km/s, 14 ps, 4.7%; branch 2 at q = (1/5, 0, 0), ×2, 19 cm⁻¹, 2.7 km/s, 19 ps, 4.4%; branch 2 at q = (0, 1/5, 0), ×2, 13 cm⁻¹, 2.3 km/s, 33 ps, 4.2%; branch 2 at q = (0, 0, 1/9), ×2, 16 cm⁻¹, 2.6 km/s, 21 ps, 4.0%; branch 1 at q = (0, 1/5, 1/9), ×4, 20 cm⁻¹, 2.5 km/s, 13 ps, 3.6%; branch 1 at q = (0, 1/5, 0), ×2, 11 cm⁻¹, 1.9 km/s, 35 ps, 3.2%; branch 1 at q = (0, 0, 1/9), ×2, 14 cm⁻¹, 2.3 km/s, 20 ps, 3.0%; branch 3 at q = (0, 1/5, 1/9), ×4, 39 cm⁻¹, 4.5 km/s, 2.9 ps, 2.7%. The modes nearest Γ also stand for the longer waves that the mesh misses, so their shares, and those of the lowest frequencies, depend on the mesh. The four-phonon rates are sampled at random, so the lifetime and share of a mode that is scattered mostly that way can be far off.", "It would be 38% higher without four-phonon scattering, the same with one isotope of each element, and the same by relaxation times, which treat every collision as resisting the flow. Tunnelling between modes gives 49% of it, or 0.35 W/(m K), which is left out of the shares of the heat above. Our own correction for the longest sound waves, which phono3py's mesh samples poorly, gives 9% of the conductivity. In grains of 100 nm, whose walls scatter every phonon, it is 0.67 W/(m K), or 93% as much. That includes 0.35 W/(m K) of tunnelling, which was calculated again with the walls' scattering added to the modes' widths. Of the heat in those grains, tunnelling aside, half is carried below 42 cm⁻¹ and nine tenths below 552, and the lowest three branches carry 69%. With tunnelling, the conductivity within such a grain is 0.65 W/(m K) along a, 0.56 along b and 0.78 along c. Tunnelling isn't calculated again for the mean values without four-phonon scattering and with one isotope of each element, but is held at 0.35 W/(m K).", "By the fitted force constants, the lowest optical mode at Γ is 55 cm⁻¹, with 74% of its kinetic energy on Na (48% on Na1 and 25% on Na2) and 26% on S (22% on S2); and the lowest mode of the waves that double the cell, at the zone-boundary point q = (1, 0, 0) ≡ (0, 1, 0), is 37 cm⁻¹, moving the atoms mostly along a, with 46% of its kinetic energy on S (32% on S2 and 14% on S1), 34% on Na (22% on Na2 and 11% on Na1) and 14% on P. Under 40 cm⁻¹ the fit can be off by tens of cm⁻¹, and can hide a weak instability. A mode can be low because its atoms are heavy, so these shares needn't show which atom is held most loosely.", "At 600 K its phonons are strongly damped. Heat then also shifts their frequencies, which is left out, and can change the value by a third or more. The widths and the four-phonon share may be too high, and the conductivity too low, since the crystal has stiff bonds, with phonons up to 1058 cm⁻¹, and where such bonds swing, as in a molecular ion, this method can overstate four-phonon scattering.", "A separate calculation of its harmonic spectrum, by frozen waves, found no imaginary mode at its own wavevectors."]}, "run_times": {"this_property": ["Drawing of randomly displaced supercells: 2 s on 4 vCPUs (AMD EPYC).", "r²SCAN single point, 86 runs: from 5 s (64 atoms, 4 k-points) to 26 s (80 atoms, 2×2×2 k-mesh) on 16 vCPUs (AMD EPYC), summing to 16 min.", "r²SCAN single point, 4 runs (48 atoms, 4 k-points): 18 to 20 s each on 4 vCPUs (AMD EPYC), summing to 77 s.", "r²SCAN DFPT permittivity and Born charges with their ground state (16 atoms, 32 k-points, further k-points of its own for the field's response): 17 s on 16 vCPUs (AMD EPYC).", "phono3py and FourPhonon, phonon Boltzmann transport with three-phonon scattering and randomly sampled four-phonon processes, after a fit of force constants to given forces (16 atoms, 450 three-phonon q-points): 4.0 min on 16 vCPUs (AMD EPYC).", "Together these used 5.4 vCPU-hours."]}}